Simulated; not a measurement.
{"formula": "Cs2LiPa2Se6", "space_group": "C2/m", "property": "effective masses", "method": {"name": "r²SCAN+rVV10 without spin–orbit coupling or phonons, as the bare bands' conductivity masses, averaged over each edge's carriers at 300 K", "program": "The DFT code and BoltzTraP2 26.3.1"}, "notes": ["A carrier's mass is the harmonic mean over directions.", "The distance to the next band is the least at one k-point, among the states within 0.1 eV of the edge.", "A density-of-states mass is that of one band with both spins which would hold as many carriers.", "The moments are held in their order, which a real crystal may have lost at 300 K. Another order, even of nearly the same energy, can halve or double a heavy mass.", "Values are capped at 50 mₑ. A heavier mass is only rough, and the interpolation's noise can make it far too light.", "In reality an actinide's 5f bands are much changed by spin–orbit coupling and by correlation, which are left out, so the figures for any edge that is made of them are only a rough guide.", "Coordinates of k are in the reciprocal axes of the conventional cell.", "The remaining notes are on the crystal's structure and ground state.", "Few compounds of Pa have been made, so a missing competing phase is likelier than usual.", "A partly filled 5f shell has several states in r²SCAN, and a calculation can end in one that is up to 0.1 eV per atom above the lowest, with another gap and another ranking of the magnetic orders.", "r²SCAN puts the filled 5f levels of protactinium too high and the empty ones too low, so the real gap may be much wider than r²SCAN's.", "The ground state's two gaps alone don't show whether spin–orbit coupling has inverted the bands.", "With spin–orbit coupling a gap in r²SCAN+rVV10 is usually too narrow, unless the bands are inverted, so it needn't be nearer the real one than the gap without.", "r²SCAN+rVV10 can choose the wrong magnetic order, or give one to a crystal that really has none."], "caution": "Some of these results are doubtful; see the notes after them.", "values": {"electron_mass_mₑ": 7.3, "electron_masses_by_direction_mₑ": {"along b": 3.8, "along a": 6.9, "normal to the ab plane": "over 50"}, "electron_density_of_states_mass_mₑ": 9.7, "effective_density_of_conduction_states_at_300_K_per_cm3": 7.6e+20, "conduction_bottom_at": "near k = (0.12, 0.39, 0.33)", "distance_to_the_next_conduction_band_of_its_spin_eV": 0.0, "distance_to_the_conduction_bottom_of_the_other_spin_eV": 0.26, "hole_mass_mₑ": 39, "hole_masses_by_direction_mₑ": {"along b": 22, "at 10° from the normal to the bc plane": 42, "at 10° from c": "over 50"}, "hole_density_of_states_mass_mₑ": 11, "effective_density_of_valence_states_at_300_K_per_cm3": 9.1e+20, "valence_top_at": "zone-boundary point k = (0, 1, 0)", "distance_to_the_next_valence_band_of_its_spin_eV": 1.64, "distance_to_the_valence_top_of_the_other_spin_eV": 1.68}, "structure": {"cell": {"a": 7.233, "b": 12.336, "c": 8.721, "beta": 104.4}, "sites": [["Cs", "4g", 0, 0.1627, 0], ["Li", "2c", 0, 0, 0.5], ["Pa", "4h", 0, 0.3367, 0.5], ["Se", "4i", 0.2901, 0, 0.311], ["Se", "8j", 0.229, 0.173, 0.6807]], "relaxed_in": "r²SCAN+rVV10", "starting_structure": "a calculated one from the Alexandria database"}, "ground_state": {"method": "r²SCAN+rVV10", "program": "dft", "energy_above_hull_meV_per_atom": 49, "magnetic_order": "ferromagnetic", "kind_of_order_is_decided_in_this_method": false}, "notes_on_the_results": {"notes": ["Electrons, whose edge lies at a point near k = (0.12, 0.39, 0.33): 3.80 mₑ along b, 6.86 along a and 430 normal to the ab plane, with a harmonic mean of 7.29. Their density-of-states mass, that of one band with both spins which would hold as many carriers as all their valleys do, is 9.68 mₑ. At the edge's own wavevector, the next band of its spin lies 0.05 eV higher. Among the states within 0.1 eV of the edge, that vertical distance falls to zero. The other spin's edge lies about 0.26 eV higher.", "Holes, whose edge lies at the zone-boundary point k = (0, 1, 0): 22.1 mₑ along b, 41.9 at 10° from the normal to the bc plane and 140 at 10° from c, with a harmonic mean of 39.4. Their density-of-states mass, that of one band with both spins which would hold as many carriers as all their valleys do, is 10.9 mₑ. At the edge's own wavevector, the next band of its spin lies 1.77 eV lower. Among the states within 0.1 eV of the edge, that vertical distance falls to about 1.64 eV. The other spin's edge lies about 1.68 eV lower.", "HSE06 puts the conduction bottom near k = (0, 0.67, 0.33), so the electrons' masses may differ from these.", "The gap of these bands, 0.42 eV, is well under HSE06's, 1.02, so their edges may be other states than the real ones, or have other shapes.", "The remaining notes are on the crystal's structure and ground state.", "The ground state's moments on protactinium are the spins alone, without the orbital moments that spin–orbit coupling brings. The real moments on protactinium, and their order, may be quite different, or they may vanish.", "The magnetic order is undecided, since the lowest states are too close to rank with confidence."], "on_the_method": {"known_error": "We have no test on magnets or on bands as narrow as its electrons' and holes', whose masses depend strongly on the functional, and whose real carriers often hop as small polarons."}}, "run_times": {"this_property": ["r²SCAN+rVV10 single point with band energies, 6 runs (11 atoms, 100 k-points, spin-polarised): from 32 s (bands at 55 k-points) to 61 s (bands at 320 k-points) on 16 vCPUs (Intel Xeon), summing to 4.8 min.", "BoltzTraP2, band interpolation and Boltzmann transport (11 atoms, 15 bands, 399 irreducible k-points): 8 s on 4 vCPUs (Intel Xeon).", "Together these used 77 vCPU-minutes."]}}